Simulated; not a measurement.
{"formula": "Cs2PbSn2S4", "space_group": "C2/m", "property": "spin–orbit splittings at the band edges", "method": {"name": "r²SCAN with spin–orbit coupling", "program": "dft", "known_error": "In our tests on 11 semiconductors with no atom heavier than tellurium, r²SCAN's split-off energies were typically 5% under the measured ones (in Carrier and Wei, arXiv:cond-mat/0403409), while its gaps are usually too narrow, and its spin splittings have had only one test against measurement (Sakano et al., arXiv:1205.3005)."}, "notes": ["The bands, and so the gap, were made self-consistent with spin–orbit coupling, with no atom moved.", "The crystal has an inversion, which with time reversal keeps every level twofold, so no band's spins are split.", "Coordinates of k are in the reciprocal axes of the conventional cell."], "caution": "The crystal's structure or ground state is in some doubt; see the notes after the results.", "values": {"r²SCAN_gap_without_the_coupling_eV": 1.05, "r²SCAN_gap_with_the_coupling_eV": 0.95, "valence_top_at": "near k = (0.26, 0.11, 0.21)", "conduction_bottom_at": "zone-boundary point k = (0, 0, 0.5)", "valence_spin_splitting_meV": 0, "valence_spin_splitting_coefficient_α_eV_Å": 0, "conduction_spin_splitting_meV": 0, "conduction_spin_splitting_coefficient_α_eV_Å": 0}, "structure": {"cell": {"a": 17.736, "b": 4.082, "c": 8.789, "beta": 118.24}, "sites": [["Cs", "4i", 0.1157, 0, 0.5337], ["Pb", "2a", 0, 0, 0], ["Sn", "4i", 0.3052, 0, 0.9489], ["S", "4i", 0.186, 0, 0.2369], ["S", "4i", 0.4541, 0, 0.1954]], "relaxed_in": "r²SCAN+rVV10", "starting_structure": "a calculated one from the Alexandria database"}, "ground_state": {"method": "r²SCAN+rVV10", "program": "dft", "energy_above_hull_meV_per_atom": 38, "magnetic_order": "none"}, "notes_on_the_results": {"notes": ["Without the coupling, neither edge is a threefold level that lies clear of the other bands, so no split-off energy is given.", "The remaining notes are on the crystal's structure and ground state.", "Spin–orbit coupling narrows the gap in r²SCAN+rVV10 little, if at all. In our tests on such compounds of Pb, Bi or Po, that gap was typically 20 to 30% narrower than HSE06's, which may itself be too wide."]}, "run_times": {"this_property": ["r²SCAN single point, 2 runs (9 atoms): 8 s (40 k-points) and 15 s (135 k-points) on 4 vCPUs (Intel Xeon).", "r²SCAN single point with band energies (9 atoms, 40 k-points, bands at 87 k-points): 14 s on 16 vCPUs (Intel Xeon).", "r²SCAN single point with band energies, 4 runs (9 atoms, 40 k-points): from 10 s (bands at 15 k-points) to 19 s (bands at 57 k-points) on 4 vCPUs (Intel Xeon), summing to 56 s.", "r²SCAN+SOC single point with band energies (9 atoms, 40 k-points, with a search for the band edges over many further k-points): 16 s on 16 vCPUs (Intel Xeon).", "Together these used 13 vCPU-minutes."]}}